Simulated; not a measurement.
{"formula": "ZrSe2", "space_group": "P-3m1", "property": "the optical frequencies, with the atoms that move in each", "method": {"name": "lattice dynamics at Γ, starting from the crystal as relaxed in r²SCAN+D3", "program": "our DFT code", "run_in": "r²SCAN+D3", "as_run": ["Our DFT code calculated the vibrations at Γ by perturbation theory in r²SCAN+D3, for the relaxed crystal."], "in_general": "The harmonic frequencies at the zone centre of the primitive cell are calculated in the ground state's own method and magnetic order, for a metal or an insulator. They leave out the longitudinal shift, anharmonicity and the rest of the zone, so they can't show that a crystal is stable. Against 15 or more crystals' measurements, r²SCAN's and HSE06's highest frequency was typically 2 or 3% off, more if soft. Our DFT code gives the force constants, or VASP the forces on displaced atoms, from which our own scripts take them. The scripts impose the crystal's symmetry and the acoustic sum rule, and find the modes."}, "notes": ["Our DFT code calculated the vibrations at Γ by perturbation theory in r²SCAN+D3, for the relaxed crystal."], "values": {"lowest_optical_vibration_at_Γ_in_cm⁻¹": 114, "highest_vibration_at_Γ_without_the_longitudinal_shift_in_cm⁻¹": 252}, "structure": {"cell": {"a": 3.785, "c": 6.171}, "sites": [["Zr", "1a", 0, 0, 0], ["Se", "2d", "1/3", "2/3", 0.2539]], "relaxed_in": "r²SCAN+D3", "starting_structure": "a calculated one from the Materials Project"}, "notes_on_the_results": {"notes": ["Optical vibrations at Γ in cm⁻¹, each with the element that has the largest share of its kinetic energy: 114 (×2, 63% Zr), 149 (×2, 100% Se), 197 (100% Se), 252 (63% Zr). In a polar crystal these are the transverse frequencies.", "Each element's frequency in cm⁻¹, if one of its atoms moved in every primitive cell, all in step, with the other atoms held, as a root mean square over sites and directions: Zr 138 and Se 139. That leaves out the forces between an atom and its own copies, the nearest 3.8 Å away, so an atom that moved alone could be far faster. The root mean square of all the frequencies at Γ, with the three acoustic ones as zero, is 138 cm⁻¹."]}, "run_times": {"this_calculation": ["Our DFT code, r²SCAN+D3 DFPT Γ-point phonons with their ground state (3 atoms, 320 k-points): 26 s on 4 vCPUs (AMD EPYC)."]}}